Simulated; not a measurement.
{"series": "on α-cristobalite SiO₂(101) with 4.9 single silanols per nm²: first a precursor of Si binds at O–H and loses Cl as HCl; and in this step H₂O₂ replaces the grafted group's Cl with OOH, releasing HCl", "what_changes": "the rest of the precursor", "about": "These values are gathered from the members' own records, and the series may have further members that aren't given here. A pair of members is compared in the methods that have both. The methods disagree on it if two put it in opposite orders, each by more than any stated margin, and it's otherwise too close to tell if one is within that margin. Signs are counted likewise. A percentage is null where the mean size is within the margin. Agreement between methods doesn't show that they're right.", "quantities": [{"quantity": "the barrier from the lowest earlier minimum on the surface to the saddle, in eV", "methods_and_checks": ["Plane-wave PAW DFT on slabs in VASP 6.6.1, with no zero-point terms. A learned potential proposed the structures, r²SCAN+rVV10 converged them, and any other method is a single point on those. This sort of step missed our check against measurements. Against 4 measured apparent activation energies, of silanes with silica's OH and of water with Al–CH₃, with zero-point terms added, r²SCAN+rVV10 was off by 0.27 eV on average (31% of their mean size), and too low in 2. On the same structures the error was 0.26 eV (30%) in HSE06-D3(BJ), 0.28 eV (33%) in rev-vdW-DF2, 0.48 eV (56%) in RPBE. Of 5 differences over 0.3 eV between those cases, r²SCAN+rVV10 had the right sign in 3, and was off by 0.45 eV (55%) on average. One reference was measured in supercritical CO₂, and one is our slope through two measured rates. No barrier of a metal precursor, or on a nitride, was checked. As a rough test of energies, one molecule's ligand exchanges in r²SCAN+rVV10 released this share of a whole cycle's measured heat, which includes the film's condensation: 72% for Al₂O₃. These checks, and any counts of repeated searches, are from calculations in our DFT code, another code. On our DFT code's structures for 81 cases, VASP's barriers and energies differed from that code's by a mean 0.016 eV in r²SCAN+rVV10 (1.4% of their mean size), by 0.009 eV or less in HSE06-D3(BJ) and RPBE (under 1%), and by 0.031 eV in rev-vdW-DF2 (3%). In the 38 quickest of 64 cases that were repeated whole, r²SCAN+rVV10's values differed by a median 0.013 eV (1%). But three of those searches ended with another path or site, and had values up to fourfold, or 1.5 eV, apart. RPBE has no dispersion term, so can put a state that dispersion binds, as it does a large adsorbed molecule, far too high. The methods' agreement is therefore also counted without it. A value “on a cluster” is a hybrid's on the slab, corrected to the named method on a cluster that is cut from it, and so isn't independent of that hybrid's."], "members": [{"member": "SiCl₄", "r²SCAN+rVV10": 0.86, "CCSD(T) on a cluster": 1.1, "HSE06-D3(BJ)": 0.95, "rev-vdW-DF2": 0.79, "RPBE": 1.14, "ωB97M-V on a cluster": 1.03}, {"member": "SiHCl₃", "note": "Its own record lists a doubt.", "r²SCAN+rVV10": 0.52, "CCSD(T) on a cluster": 0.77, "HSE06-D3(BJ)": 0.64, "rev-vdW-DF2": 0.55, "RPBE": 0.94, "ωB97M-V on a cluster": 0.68}, {"member": "Si₂Cl₆", "r²SCAN+rVV10": 0.83, "CCSD(T) on a cluster": 1.02, "HSE06-D3(BJ)": 0.91, "rev-vdW-DF2": 0.8, "RPBE": 0.83, "ωB97M-V on a cluster": 0.91}], "agreement": {"margin": 0.03, "all methods but CCSD(T) on a cluster and RPBE and ωB97M-V on a cluster": {"on_each_member's_sign": {"agree": 3, "disagree": 0}, "on_each_pair's_order": {"agree": 2, "disagree": 0, "too_close_to_tell": 1}}, "all methods": {"on_each_member's_sign": {"agree": 3, "disagree": 0}, "on_each_pair's_order": {"agree": 1, "disagree": 1, "too_close_to_tell": 1}}, "HSE06-D3(BJ) against r²SCAN+rVV10": {"on_each_member's_sign": {"agree": 3, "disagree": 0}, "on_each_pair's_order": {"agree": 2, "disagree": 0, "too_close_to_tell": 1}, "mean_difference": 0.0967, "mean_absolute_difference_as_percent_of_the_mean_size": 13.1, "mean_absolute_difference_in_changes_between_members_as_percent_of_their_mean_size": 11.8}, "rev-vdW-DF2 against r²SCAN+rVV10": {"on_each_member's_sign": {"agree": 3, "disagree": 0}, "on_each_pair's_order": {"agree": 2, "disagree": 0, "too_close_to_tell": 1}, "mean_difference": -0.0233, "mean_absolute_difference_as_percent_of_the_mean_size": 5.9, "mean_absolute_difference_in_changes_between_members_as_percent_of_their_mean_size": 29.4}, "CCSD(T) on a cluster against r²SCAN+rVV10": {"on_each_member's_sign": {"agree": 3, "disagree": 0}, "on_each_pair's_order": {"agree": 2, "disagree": 0, "too_close_to_tell": 1}, "mean_difference": 0.227, "mean_absolute_difference_as_percent_of_the_mean_size": 30.8, "mean_absolute_difference_in_changes_between_members_as_percent_of_their_mean_size": 17.6}, "RPBE against r²SCAN+rVV10": {"on_each_member's_sign": {"agree": 3, "disagree": 0}, "on_each_pair's_order": {"agree": 1, "disagree": 1, "too_close_to_tell": 1}, "mean_difference": 0.233, "mean_absolute_difference_as_percent_of_the_mean_size": 31.7, "mean_absolute_difference_in_changes_between_members_as_percent_of_their_mean_size": 123.5}, "ωB97M-V on a cluster against r²SCAN+rVV10": {"on_each_member's_sign": {"agree": 3, "disagree": 0}, "on_each_pair's_order": {"agree": 2, "disagree": 0, "too_close_to_tell": 1}, "mean_difference": 0.137, "mean_absolute_difference_as_percent_of_the_mean_size": 18.6, "mean_absolute_difference_in_changes_between_members_as_percent_of_their_mean_size": 26.5}}}, {"quantity": "the largest rise on the whole way from the reactants to the products, any desorption included, in eV", "methods_and_checks": ["Plane-wave PAW DFT on slabs in VASP 6.6.1, with no zero-point terms. A learned potential proposed the structures, r²SCAN+rVV10 converged them, and any other method is a single point on those. This sort of step missed our check against measurements. Against 4 measured apparent activation energies, of silanes with silica's OH and of water with Al–CH₃, with zero-point terms added, r²SCAN+rVV10 was off by 0.27 eV on average (31% of their mean size), and too low in 2. On the same structures the error was 0.26 eV (30%) in HSE06-D3(BJ), 0.28 eV (33%) in rev-vdW-DF2, 0.48 eV (56%) in RPBE. Of 5 differences over 0.3 eV between those cases, r²SCAN+rVV10 had the right sign in 3, and was off by 0.45 eV (55%) on average. One reference was measured in supercritical CO₂, and one is our slope through two measured rates. No barrier of a metal precursor, or on a nitride, was checked. As a rough test of energies, one molecule's ligand exchanges in r²SCAN+rVV10 released this share of a whole cycle's measured heat, which includes the film's condensation: 72% for Al₂O₃. These checks, and any counts of repeated searches, are from calculations in our DFT code, another code. On our DFT code's structures for 81 cases, VASP's barriers and energies differed from that code's by a mean 0.016 eV in r²SCAN+rVV10 (1.4% of their mean size), by 0.009 eV or less in HSE06-D3(BJ) and RPBE (under 1%), and by 0.031 eV in rev-vdW-DF2 (3%). In the 38 quickest of 64 cases that were repeated whole, r²SCAN+rVV10's values differed by a median 0.013 eV (1%). But three of those searches ended with another path or site, and had values up to fourfold, or 1.5 eV, apart. RPBE has no dispersion term, so can put a state that dispersion binds, as it does a large adsorbed molecule, far too high. The methods' agreement is therefore also counted without it. A value “on a cluster” is a hybrid's on the slab, corrected to the named method on a cluster that is cut from it, and so isn't independent of that hybrid's."], "members": [{"member": "SiCl₄", "r²SCAN+rVV10": 0.86, "CCSD(T) on a cluster": 1.1, "HSE06-D3(BJ)": 0.95, "rev-vdW-DF2": 0.79, "RPBE": 1.14, "ωB97M-V on a cluster": 1.03}, {"member": "SiHCl₃", "note": "Its own record lists a doubt.", "r²SCAN+rVV10": 0.52, "CCSD(T) on a cluster": 0.77, "HSE06-D3(BJ)": 0.64, "rev-vdW-DF2": 0.55, "RPBE": 0.94, "ωB97M-V on a cluster": 0.68}, {"member": "Si₂Cl₆", "r²SCAN+rVV10": 0.83, "CCSD(T) on a cluster": 1.02, "HSE06-D3(BJ)": 0.91, "rev-vdW-DF2": 0.8, "RPBE": 0.86, "ωB97M-V on a cluster": 0.91}], "agreement": {"margin": 0.03, "all methods but CCSD(T) on a cluster and RPBE and ωB97M-V on a cluster": {"on_each_member's_sign": {"agree": 3, "disagree": 0}, "on_each_pair's_order": {"agree": 2, "disagree": 0, "too_close_to_tell": 1}}, "all methods": {"on_each_member's_sign": {"agree": 3, "disagree": 0}, "on_each_pair's_order": {"agree": 1, "disagree": 1, "too_close_to_tell": 1}}, "HSE06-D3(BJ) against r²SCAN+rVV10": {"on_each_member's_sign": {"agree": 3, "disagree": 0}, "on_each_pair's_order": {"agree": 2, "disagree": 0, "too_close_to_tell": 1}, "mean_difference": 0.0967, "mean_absolute_difference_as_percent_of_the_mean_size": 13.1, "mean_absolute_difference_in_changes_between_members_as_percent_of_their_mean_size": 11.8}, "rev-vdW-DF2 against r²SCAN+rVV10": {"on_each_member's_sign": {"agree": 3, "disagree": 0}, "on_each_pair's_order": {"agree": 2, "disagree": 0, "too_close_to_tell": 1}, "mean_difference": -0.0233, "mean_absolute_difference_as_percent_of_the_mean_size": 5.9, "mean_absolute_difference_in_changes_between_members_as_percent_of_their_mean_size": 29.4}, "CCSD(T) on a cluster against r²SCAN+rVV10": {"on_each_member's_sign": {"agree": 3, "disagree": 0}, "on_each_pair's_order": {"agree": 2, "disagree": 0, "too_close_to_tell": 1}, "mean_difference": 0.227, "mean_absolute_difference_as_percent_of_the_mean_size": 30.8, "mean_absolute_difference_in_changes_between_members_as_percent_of_their_mean_size": 17.6}, "RPBE against r²SCAN+rVV10": {"on_each_member's_sign": {"agree": 3, "disagree": 0}, "on_each_pair's_order": {"agree": 1, "disagree": 1, "too_close_to_tell": 1}, "mean_difference": 0.243, "mean_absolute_difference_as_percent_of_the_mean_size": 33.0, "mean_absolute_difference_in_changes_between_members_as_percent_of_their_mean_size": 114.7}, "ωB97M-V on a cluster against r²SCAN+rVV10": {"on_each_member's_sign": {"agree": 3, "disagree": 0}, "on_each_pair's_order": {"agree": 2, "disagree": 0, "too_close_to_tell": 1}, "mean_difference": 0.137, "mean_absolute_difference_as_percent_of_the_mean_size": 18.6, "mean_absolute_difference_in_changes_between_members_as_percent_of_their_mean_size": 26.5}}}, {"quantity": "the saddle's energy from the gas, in eV", "methods_and_checks": ["Plane-wave PAW DFT on slabs in VASP 6.6.1, with no zero-point terms. A learned potential proposed the structures, r²SCAN+rVV10 converged them, and any other method is a single point on those. This sort of step missed our check against measurements. Against 4 measured apparent activation energies, of silanes with silica's OH and of water with Al–CH₃, with zero-point terms added, r²SCAN+rVV10 was off by 0.27 eV on average (31% of their mean size), and too low in 2. On the same structures the error was 0.26 eV (30%) in HSE06-D3(BJ), 0.28 eV (33%) in rev-vdW-DF2, 0.48 eV (56%) in RPBE. Of 5 differences over 0.3 eV between those cases, r²SCAN+rVV10 had the right sign in 3, and was off by 0.45 eV (55%) on average. One reference was measured in supercritical CO₂, and one is our slope through two measured rates. No barrier of a metal precursor, or on a nitride, was checked. As a rough test of energies, one molecule's ligand exchanges in r²SCAN+rVV10 released this share of a whole cycle's measured heat, which includes the film's condensation: 72% for Al₂O₃. These checks, and any counts of repeated searches, are from calculations in our DFT code, another code. On our DFT code's structures for 81 cases, VASP's barriers and energies differed from that code's by a mean 0.016 eV in r²SCAN+rVV10 (1.4% of their mean size), by 0.009 eV or less in HSE06-D3(BJ) and RPBE (under 1%), and by 0.031 eV in rev-vdW-DF2 (3%). In the 38 quickest of 64 cases that were repeated whole, r²SCAN+rVV10's values differed by a median 0.013 eV (1%). But three of those searches ended with another path or site, and had values up to fourfold, or 1.5 eV, apart. RPBE has no dispersion term, so can put a state that dispersion binds, as it does a large adsorbed molecule, far too high. The methods' agreement is therefore also counted without it. A value “on a cluster” is a hybrid's on the slab, corrected to the named method on a cluster that is cut from it, and so isn't independent of that hybrid's."], "members": [{"member": "SiCl₄", "r²SCAN+rVV10": 0.15, "CCSD(T) on a cluster": 0.51, "HSE06-D3(BJ)": 0.34, "rev-vdW-DF2": 0.17, "RPBE": 1.03, "ωB97M-V on a cluster": 0.43}, {"member": "SiHCl₃", "note": "Its own record lists a doubt.", "r²SCAN+rVV10": -0.15, "CCSD(T) on a cluster": 0.19, "HSE06-D3(BJ)": 0.03, "rev-vdW-DF2": -0.07, "RPBE": 0.79, "ωB97M-V on a cluster": 0.08}, {"member": "Si₂Cl₆", "r²SCAN+rVV10": 0.11, "CCSD(T) on a cluster": 0.42, "HSE06-D3(BJ)": 0.31, "rev-vdW-DF2": 0.17, "RPBE": 0.86, "ωB97M-V on a cluster": 0.3}], "agreement": {"margin": 0.03, "all methods but CCSD(T) on a cluster and RPBE and ωB97M-V on a cluster": {"on_each_member's_sign": {"agree": 2, "disagree": 0, "too_close_to_tell": 1}, "on_each_pair's_order": {"agree": 2, "disagree": 0, "too_close_to_tell": 1}}, "all methods": {"on_each_member's_sign": {"agree": 2, "disagree": 1}, "on_each_pair's_order": {"agree": 2, "disagree": 0, "too_close_to_tell": 1}}, "HSE06-D3(BJ) against r²SCAN+rVV10": {"on_each_member's_sign": {"agree": 2, "disagree": 0, "too_close_to_tell": 1}, "on_each_pair's_order": {"agree": 2, "disagree": 0, "too_close_to_tell": 1}, "mean_difference": 0.19, "mean_absolute_difference_as_percent_of_the_mean_size": 139.0, "mean_absolute_difference_in_changes_between_members_as_percent_of_their_mean_size": 6.7}, "rev-vdW-DF2 against r²SCAN+rVV10": {"on_each_member's_sign": {"agree": 3, "disagree": 0}, "on_each_pair's_order": {"agree": 2, "disagree": 0, "too_close_to_tell": 1}, "mean_difference": 0.0533, "mean_absolute_difference_as_percent_of_the_mean_size": 39.0, "mean_absolute_difference_in_changes_between_members_as_percent_of_their_mean_size": 20.0}, "CCSD(T) on a cluster against r²SCAN+rVV10": {"on_each_member's_sign": {"agree": 2, "disagree": 1}, "on_each_pair's_order": {"agree": 3, "disagree": 0}, "mean_difference": 0.337, "mean_absolute_difference_as_percent_of_the_mean_size": 246.3, "mean_absolute_difference_in_changes_between_members_as_percent_of_their_mean_size": 16.7}, "RPBE against r²SCAN+rVV10": {"on_each_member's_sign": {"agree": 2, "disagree": 1}, "on_each_pair's_order": {"agree": 3, "disagree": 0}, "mean_difference": 0.857, "mean_absolute_difference_as_percent_of_the_mean_size": 626.8, "mean_absolute_difference_in_changes_between_members_as_percent_of_their_mean_size": 63.3}, "ωB97M-V on a cluster against r²SCAN+rVV10": {"on_each_member's_sign": {"agree": 2, "disagree": 1}, "on_each_pair's_order": {"agree": 3, "disagree": 0}, "mean_difference": 0.233, "mean_absolute_difference_as_percent_of_the_mean_size": 170.7, "mean_absolute_difference_in_changes_between_members_as_percent_of_their_mean_size": 30.0}}}, {"quantity": "the adsorption energy, in eV", "methods_and_checks": ["Plane-wave PAW DFT on slabs in VASP 6.6.1, with no zero-point terms. A learned potential proposed the structures, r²SCAN+rVV10 converged them, and any other method is a single point on those. This sort of step missed our check against measurements. Against 4 measured apparent activation energies, of silanes with silica's OH and of water with Al–CH₃, with zero-point terms added, r²SCAN+rVV10 was off by 0.27 eV on average (31% of their mean size), and too low in 2. On the same structures the error was 0.26 eV (30%) in HSE06-D3(BJ), 0.28 eV (33%) in rev-vdW-DF2, 0.48 eV (56%) in RPBE. Of 5 differences over 0.3 eV between those cases, r²SCAN+rVV10 had the right sign in 3, and was off by 0.45 eV (55%) on average. One reference was measured in supercritical CO₂, and one is our slope through two measured rates. No barrier of a metal precursor, or on a nitride, was checked. As a rough test of energies, one molecule's ligand exchanges in r²SCAN+rVV10 released this share of a whole cycle's measured heat, which includes the film's condensation: 72% for Al₂O₃. These checks, and any counts of repeated searches, are from calculations in our DFT code, another code. On our DFT code's structures for 81 cases, VASP's barriers and energies differed from that code's by a mean 0.016 eV in r²SCAN+rVV10 (1.4% of their mean size), by 0.009 eV or less in HSE06-D3(BJ) and RPBE (under 1%), and by 0.031 eV in rev-vdW-DF2 (3%). In the 38 quickest of 64 cases that were repeated whole, r²SCAN+rVV10's values differed by a median 0.013 eV (1%). But three of those searches ended with another path or site, and had values up to fourfold, or 1.5 eV, apart. RPBE has no dispersion term, so can put a state that dispersion binds, as it does a large adsorbed molecule, far too high. The methods' agreement is therefore also counted without it. A value “on a cluster” is a hybrid's on the slab, corrected to the named method on a cluster that is cut from it, and so isn't independent of that hybrid's."], "members": [{"member": "SiCl₄", "r²SCAN+rVV10": -0.71, "CCSD(T) on a cluster": -0.59, "HSE06-D3(BJ)": -0.61, "rev-vdW-DF2": -0.62, "RPBE": -0.11, "ωB97M-V on a cluster": -0.6}, {"member": "SiHCl₃", "note": "Its own record lists a doubt.", "r²SCAN+rVV10": -0.67, "CCSD(T) on a cluster": -0.59, "HSE06-D3(BJ)": -0.61, "rev-vdW-DF2": -0.62, "RPBE": -0.15, "ωB97M-V on a cluster": -0.6}, {"member": "Si₂Cl₆", "r²SCAN+rVV10": -0.72, "CCSD(T) on a cluster": -0.61, "HSE06-D3(BJ)": -0.6, "rev-vdW-DF2": -0.63, "RPBE": 0.03, "ωB97M-V on a cluster": -0.61}], "agreement": {"margin": 0.03, "all methods but CCSD(T) on a cluster and RPBE and ωB97M-V on a cluster": {"on_each_member's_sign": {"agree": 3, "disagree": 0}, "on_each_pair's_order": {"agree": 0, "disagree": 0, "too_close_to_tell": 3}}, "all methods": {"on_each_member's_sign": {"agree": 2, "disagree": 0, "too_close_to_tell": 1}, "on_each_pair's_order": {"agree": 0, "disagree": 2, "too_close_to_tell": 1}}, "HSE06-D3(BJ) against r²SCAN+rVV10": {"on_each_member's_sign": {"agree": 3, "disagree": 0}, "on_each_pair's_order": {"agree": 0, "disagree": 0, "too_close_to_tell": 3}, "mean_difference": 0.0933, "mean_absolute_difference_as_percent_of_the_mean_size": 13.3, "mean_absolute_difference_in_changes_between_members_as_percent_of_their_mean_size": 120.0}, "rev-vdW-DF2 against r²SCAN+rVV10": {"on_each_member's_sign": {"agree": 3, "disagree": 0}, "on_each_pair's_order": {"agree": 0, "disagree": 0, "too_close_to_tell": 3}, "mean_difference": 0.0767, "mean_absolute_difference_as_percent_of_the_mean_size": 11.0, "mean_absolute_difference_in_changes_between_members_as_percent_of_their_mean_size": 80.0}, "CCSD(T) on a cluster against r²SCAN+rVV10": {"on_each_member's_sign": {"agree": 3, "disagree": 0}, "on_each_pair's_order": {"agree": 0, "disagree": 0, "too_close_to_tell": 3}, "mean_difference": 0.103, "mean_absolute_difference_as_percent_of_the_mean_size": 14.8, "mean_absolute_difference_in_changes_between_members_as_percent_of_their_mean_size": 80.0}, "RPBE against r²SCAN+rVV10": {"on_each_member's_sign": {"agree": 2, "disagree": 0, "too_close_to_tell": 1}, "on_each_pair's_order": {"agree": 0, "disagree": 2, "too_close_to_tell": 1}, "mean_difference": 0.623, "mean_absolute_difference_as_percent_of_the_mean_size": 89.0, "mean_absolute_difference_in_changes_between_members_as_percent_of_their_mean_size": 460.0}, "ωB97M-V on a cluster against r²SCAN+rVV10": {"on_each_member's_sign": {"agree": 3, "disagree": 0}, "on_each_pair's_order": {"agree": 0, "disagree": 0, "too_close_to_tell": 3}, "mean_difference": 0.0967, "mean_absolute_difference_as_percent_of_the_mean_size": 13.8, "mean_absolute_difference_in_changes_between_members_as_percent_of_their_mean_size": 80.0}}}, {"quantity": "the reaction energy, in eV", "methods_and_checks": ["Plane-wave PAW DFT on slabs in VASP 6.6.1, with no zero-point terms. A learned potential proposed the structures, r²SCAN+rVV10 converged them, and any other method is a single point on those. This sort of step missed our check against measurements. Against 4 measured apparent activation energies, of silanes with silica's OH and of water with Al–CH₃, with zero-point terms added, r²SCAN+rVV10 was off by 0.27 eV on average (31% of their mean size), and too low in 2. On the same structures the error was 0.26 eV (30%) in HSE06-D3(BJ), 0.28 eV (33%) in rev-vdW-DF2, 0.48 eV (56%) in RPBE. Of 5 differences over 0.3 eV between those cases, r²SCAN+rVV10 had the right sign in 3, and was off by 0.45 eV (55%) on average. One reference was measured in supercritical CO₂, and one is our slope through two measured rates. No barrier of a metal precursor, or on a nitride, was checked. As a rough test of energies, one molecule's ligand exchanges in r²SCAN+rVV10 released this share of a whole cycle's measured heat, which includes the film's condensation: 72% for Al₂O₃. These checks, and any counts of repeated searches, are from calculations in our DFT code, another code. On our DFT code's structures for 81 cases, VASP's barriers and energies differed from that code's by a mean 0.016 eV in r²SCAN+rVV10 (1.4% of their mean size), by 0.009 eV or less in HSE06-D3(BJ) and RPBE (under 1%), and by 0.031 eV in rev-vdW-DF2 (3%). In the 38 quickest of 64 cases that were repeated whole, r²SCAN+rVV10's values differed by a median 0.013 eV (1%). But three of those searches ended with another path or site, and had values up to fourfold, or 1.5 eV, apart. RPBE has no dispersion term, so can put a state that dispersion binds, as it does a large adsorbed molecule, far too high. The methods' agreement is therefore also counted without it. A value “on a cluster” is a hybrid's on the slab, corrected to the named method on a cluster that is cut from it, and so isn't independent of that hybrid's."], "members": [{"member": "SiCl₄", "r²SCAN+rVV10": -0.37, "HSE06-D3(BJ)": -0.23, "rev-vdW-DF2": -0.31, "RPBE": -0.11}, {"member": "SiHCl₃", "note": "Its own record lists a doubt.", "r²SCAN+rVV10": -0.31, "HSE06-D3(BJ)": -0.19, "rev-vdW-DF2": -0.28, "RPBE": -0.06}, {"member": "Si₂Cl₆", "r²SCAN+rVV10": -0.28, "HSE06-D3(BJ)": -0.14, "rev-vdW-DF2": -0.25, "RPBE": -0.16}], "agreement": {"margin": 0.03, "all methods but RPBE": {"on_each_member's_sign": {"agree": 3, "disagree": 0}, "on_each_pair's_order": {"agree": 1, "disagree": 0, "too_close_to_tell": 2}}, "all methods": {"on_each_member's_sign": {"agree": 3, "disagree": 0}, "on_each_pair's_order": {"agree": 0, "disagree": 2, "too_close_to_tell": 1}}, "HSE06-D3(BJ) against r²SCAN+rVV10": {"on_each_member's_sign": {"agree": 3, "disagree": 0}, "on_each_pair's_order": {"agree": 2, "disagree": 0, "too_close_to_tell": 1}, "mean_difference": 0.133, "mean_absolute_difference_as_percent_of_the_mean_size": 41.7, "mean_absolute_difference_in_changes_between_members_as_percent_of_their_mean_size": 22.2}, "rev-vdW-DF2 against r²SCAN+rVV10": {"on_each_member's_sign": {"agree": 3, "disagree": 0}, "on_each_pair's_order": {"agree": 1, "disagree": 0, "too_close_to_tell": 2}, "mean_difference": 0.04, "mean_absolute_difference_as_percent_of_the_mean_size": 12.5, "mean_absolute_difference_in_changes_between_members_as_percent_of_their_mean_size": 33.3}, "RPBE against r²SCAN+rVV10": {"on_each_member's_sign": {"agree": 3, "disagree": 0}, "on_each_pair's_order": {"agree": 1, "disagree": 1, "too_close_to_tell": 1}, "mean_difference": 0.21, "mean_absolute_difference_as_percent_of_the_mean_size": 65.6, "mean_absolute_difference_in_changes_between_members_as_percent_of_their_mean_size": 155.6}}}]}